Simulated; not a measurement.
{"formula": "La2O2Se", "space_group": "P-3m1", "property": "Seebeck coefficient against doping and temperature", "of": {"carriers": "holes"}, "method": {"name": "Boltzmann equation at a constant relaxation time, on r²SCAN's bands with spin–orbit coupling", "program": "The DFT code and BoltzTraP2 26.3.1"}, "notes": ["BoltzTraP2 interpolated the bands from 114 k-points that symmetry leaves distinct, and misses further points near the edges by about 1 meV.", "Each mass is that of one parabolic band with as many holes and the same conductivity or Seebeck coefficient.", "The values without an axis are for grains of all orientations side by side.", "While one sign of carrier conducts, the coefficient depends on how the relaxation time changes with energy, and not on its length. The second set of values has scattering in proportion to the density of states, which in doped crystals missed measurements by more, nearly always falling short, and sometimes had the wrong sign.", "Doping only moves the Fermi level in the static crystal's bands, which is crude at 10²¹ per cm³. Phonon drag and polarons are left out, and whether the crystal can be so doped or so heated isn't calculated.", "The remaining notes are on the crystal's structure and ground state.", "The gap in r²SCAN is typically 20 to 30% too narrow, by our tests."], "caution": "Some of these results are doubtful; see the notes after them.", "values": {"net_doping_per_cm3": [1e+18, 1e+19, 1e+20, 1e+21], "seebeck_coefficient_microvolt_per_K": {"300 K": [521, 325, 150, 44], "600 K": [623, 426, 236, 93], "900 K": [687, 489, 296, 133]}, "seebeck_coefficient_with_scattering_by_density_of_states_microvolt_per_K": {"300 K": [454, 260, 94, 9], "600 K": [553, 356, 170, 37], "900 K": [612, 415, 222, 66]}, "seebeck_coefficient_by_axis_microvolt_per_K": {"a": {"300 K": [523, 327, 153, 45], "600 K": [627, 429, 239, 94], "900 K": [690, 492, 298, 134]}, "c": {"300 K": [502, 306, 127, 32], "600 K": [590, 393, 202, 70], "900 K": [652, 455, 262, 114]}}, "conductivity_over_relaxation_time_1e18_per_ohm_m_s": {"300 K": [0.025, 0.25, 2.3, 17], "600 K": [0.021, 0.21, 2.1, 16], "900 K": [0.019, 0.19, 1.8, 15]}, "conductivity_over_relaxation_time_by_axis_1e18_per_ohm_m_s": {"a": {"300 K": [0.033, 0.33, 3.2, 23], "600 K": [0.029, 0.29, 2.8, 23], "900 K": [0.026, 0.26, 2.5, 22]}, "c": {"300 K": [0.0083, 0.082, 0.7, 2.9], "600 K": [0.0058, 0.057, 0.52, 2.8], "900 K": [0.0043, 0.042, 0.4, 2.6]}}, "fermi_level_below_the_valence_band_top_eV": {"300 K": [-0.09, -0.03, 0.05, 0.23], "600 K": [-0.24, -0.12, 0.01, 0.21], "900 K": [-0.42, -0.24, -0.06, 0.19]}, "conductivity_mass_in_electron_masses": {"300 K": [1.1, 1.1, 1.2, 1.7], "600 K": [1.3, 1.3, 1.4, 1.7], "900 K": [1.5, 1.5, 1.6, 1.8]}, "seebeck_mass_in_electron_masses": {"300 K": [1.2, 1.2, 1.3, 1.5], "600 K": [1.4, 1.4, 1.4, 1.6], "900 K": [1.5, 1.5, 1.5, 1.7]}, "highest_power_factor_over_relaxation_time_1e10_W_per_m_K2_s": {"300 K": 5.4, "600 K": 14, "900 K": 27}, "doping_at_that_power_factor_per_cm3": {"300 K": 2e+20, "600 K": 4e+20, "900 K": 1e+21}, "seebeck_coefficient_at_that_power_factor_microvolt_per_K": {"300 K": 123, "600 K": 136, "900 K": 133}, "gap_of_these_bands_eV": 2.64}, "structure": {"cell": {"a": 4.093, "c": 7.172}, "sites": [["La", "2d", "1/3", "2/3", 0.2885], ["O", "2d", "1/3", "2/3", 0.6236], ["Se", "1a", 0, 0, 0]], "relaxed_in": "r²SCAN", "starting_structure": "a measured one from the Crystallography Open Database"}, "ground_state": {"method": "r²SCAN", "program": "dft", "energy_above_hull_meV_per_atom": 0, "magnetic_order": "none"}, "notes_on_the_results": {"notes": ["The bands have a gap of 2.64 eV, against a gap of 2.76 eV without spin–orbit coupling. r²SCAN puts empty f bands too low and filled ones too high, so these results would be unreliable if the narrow f bands of La lay near a band edge, which this calculation doesn't tell.", "Within 0.3 eV of their top, the valence bands have maxima at A (one valley) and at A (one valley, 0.25 eV lower). Valleys with a barrier of under 15 meV between them count as one.", "The highest power factor is sought among the dopings of 10¹⁷ to 10²¹ per cm³ that give the coefficient the carriers' own sign, and leave the Fermi level within 0.5 eV of the gap. At 900 K it is still rising at one of those limits."], "on_the_method": {"known_error": "In our only tests with gaps over 1 eV in r²SCAN, on three oxides and TiCoSb, whose gaps reach 2.2 eV, it fell short of all 14 measured coefficients, typically by a third."}}, "run_times": {"this_property": ["r²SCAN+SOC single point with band energies, 2 runs (5 atoms, 144 k-points): 7 s (bands at 54 k-points) and 9 s (bands at 92 k-points) on 16 vCPUs (AMD EPYC).", "BoltzTraP2, band interpolation and Boltzmann transport (5 atoms, 5 bands, 114 irreducible k-points): 6 s on 4 vCPUs (AMD EPYC).", "BoltzTraP2, band interpolation and search for valleys (5 atoms, 5 bands, 114 irreducible k-points): 3 s on 4 vCPUs (AMD EPYC).", "Together these used 4.9 vCPU-minutes."]}}